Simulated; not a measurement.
{"formula": "SrFe3(P2O7)2", "space_group": "P2_1/c", "property": "Raman spectrum", "method": {"name": "harmonic modes at Γ, from force constants by displacements in r²SCAN+U", "program": "The DFT code, with our own scripts for the modes and their symmetries", "known_error": "In our tests on 11 magnets with a gap, ten of them with a U, half of 62 measured Raman lines were met within 1.2%, and nine in ten within 3.8%."}, "notes": ["Only a few kinds of bond are examined in naming a mode's motion, so it may also stretch others.", "Scattering by magnons is left out.", "The remaining notes are on the crystal's structure and ground state.", "In our tests on oxides, the gap in r²SCAN with a U missed measured ones by 0.5 eV on average, and was about as often too wide as too narrow.", "r²SCAN+U can choose the wrong magnetic order, or give one to a crystal that really has none."], "structure": {"cell": {"a": 7.569, "b": 7.756, "c": 9.605, "beta": 112.14}, "sites": [["Sr", "2a", 0, 0, 0], ["Fe", "2b", 0.5, 0, 0], ["Fe", "4e", 0.3104, 0.1236, 0.4715], ["P", "4e", 0.1026, 0.0544, 0.7033], ["P", "4e", 0.3875, 0.7048, 0.1932], ["O", "4e", 0.0971, 0.5108, 0.8049], ["O", "4e", 0.1171, 0.1789, 0.5876], ["O", "4e", 0.184, 0.6302, 0.1794], ["O", "4e", 0.2245, 0.1116, 0.865], ["O", "4e", 0.3416, 0.6246, 0.6099], ["O", "4e", 0.4713, 0.578, 0.1141], ["O", "4e", 0.5002, 0.7163, 0.3618]], "relaxed_in": "r²SCAN+U (U = 2.5 eV on Fe)", "starting_structure": "a calculated one from the Materials Project"}, "values": {"lines_allowed_by_symmetry": 60, "strongest_line_cm-1": null, "strongest_line_percent_of_area": null, "strongest_line_efficiency_1e-9_per_cm_per_sr": null, "total_efficiency_1e-9_per_cm_per_sr": null, "lines": [{"frequency_cm-1": 108, "symmetry": "Ag", "kinetic_energy_and_motion": "O 75%, P 19%"}, {"frequency_cm-1": 131, "symmetry": "Bg", "kinetic_energy_and_motion": "Fe 50%, O 31%, P 19%"}, {"frequency_cm-1": 133, "symmetry": "Ag", "kinetic_energy_and_motion": "Fe 52%, O 35%"}, {"frequency_cm-1": 141, "symmetry": "Ag", "kinetic_energy_and_motion": "O 66%, P 23%"}, {"frequency_cm-1": 141, "symmetry": "Bg", "kinetic_energy_and_motion": "O 65%, P 25%; shifts P₂O₇ groups"}, {"frequency_cm-1": 157, "symmetry": "Bg", "kinetic_energy_and_motion": "O 53%, P 28%, Fe 19%; shifts P₂O₇ groups"}, {"frequency_cm-1": 157, "symmetry": "Ag", "kinetic_energy_and_motion": "Fe 67%, O 24%"}, {"frequency_cm-1": 172, "symmetry": "Bg", "kinetic_energy_and_motion": "O 64%, Fe 22%"}, {"frequency_cm-1": 178, "symmetry": "Ag", "kinetic_energy_and_motion": "O 56%, P 31%; shifts P₂O₇ groups"}, {"frequency_cm-1": 182, "symmetry": "Bg", "kinetic_energy_and_motion": "O 54%, Fe 40%"}, {"frequency_cm-1": 188, "symmetry": "Ag", "kinetic_energy_and_motion": "O 72%, P 15%; turns P₂O₇ groups"}, {"frequency_cm-1": 193, "symmetry": "Bg", "kinetic_energy_and_motion": "O 53%, Fe 42%"}, {"frequency_cm-1": 205, "symmetry": "Bg", "kinetic_energy_and_motion": "O 75%, Fe 16%"}, {"frequency_cm-1": 207, "symmetry": "Ag", "kinetic_energy_and_motion": "O 66%, Fe 24%"}, {"frequency_cm-1": 225, "symmetry": "Ag", "kinetic_energy_and_motion": "O 72%, P 17%; turns P₂O₇ groups"}, {"frequency_cm-1": 227, "symmetry": "Bg", "kinetic_energy_and_motion": "O 66%, P 19%"}, {"frequency_cm-1": 238, "symmetry": "Bg", "kinetic_energy_and_motion": "O 61%, Fe 37%; bends P₂O₇ groups"}, {"frequency_cm-1": 242, "symmetry": "Ag", "kinetic_energy_and_motion": "O 77%, Fe 17%; bends P₂O₇ groups"}, {"frequency_cm-1": 249, "symmetry": "Bg", "kinetic_energy_and_motion": "O 68%, P 17%, Fe 15%"}, {"frequency_cm-1": 256, "symmetry": "Ag", "kinetic_energy_and_motion": "O 49%, Fe 43%"}, {"frequency_cm-1": 264, "symmetry": "Bg", "kinetic_energy_and_motion": "O 76%, P 20%"}, {"frequency_cm-1": 266, "symmetry": "Ag", "kinetic_energy_and_motion": "O 53%, Fe 32%, P 16%; stretches Fe–O"}, {"frequency_cm-1": 286, "symmetry": "Ag", "kinetic_energy_and_motion": "O 86%; bends P₂O₇ groups"}, {"frequency_cm-1": 289, "symmetry": "Bg", "kinetic_energy_and_motion": "O 72%, Fe 19%; stretches Fe–O"}, {"frequency_cm-1": 357, "symmetry": "Ag", "kinetic_energy_and_motion": "O 96%; bends P₂O₇ groups"}, {"frequency_cm-1": 363, "symmetry": "Bg", "kinetic_energy_and_motion": "O 87%; bends P₂O₇ groups"}, {"frequency_cm-1": 367, "symmetry": "Ag", "kinetic_energy_and_motion": "O 89%; bends P₂O₇ groups"}, {"frequency_cm-1": 374, "symmetry": "Ag", "kinetic_energy_and_motion": "O 96%; bends P₂O₇ groups"}, {"frequency_cm-1": 380, "symmetry": "Bg", "kinetic_energy_and_motion": "O 88%; bends P₂O₇ groups"}, {"frequency_cm-1": 406, "symmetry": "Bg", "kinetic_energy_and_motion": "O 91%; bends P₂O₇ groups"}, {"frequency_cm-1": 443, "symmetry": "Bg", "kinetic_energy_and_motion": "O 88%; bends P₂O₇ groups"}, {"frequency_cm-1": 457, "symmetry": "Ag", "kinetic_energy_and_motion": "O 91%; bends P₂O₇ groups"}, {"frequency_cm-1": 468, "symmetry": "Bg", "kinetic_energy_and_motion": "O 94%; bends P₂O₇ groups"}, {"frequency_cm-1": 480, "symmetry": "Ag", "kinetic_energy_and_motion": "O 94%; bends P₂O₇ groups"}, {"frequency_cm-1": 512, "symmetry": "Bg", "kinetic_energy_and_motion": "O 73%, P 25%; bends P₂O₇ groups"}, {"frequency_cm-1": 512, "symmetry": "Ag", "kinetic_energy_and_motion": "O 73%, P 27%; bends P₂O₇ groups"}, {"frequency_cm-1": 527, "symmetry": "Ag", "kinetic_energy_and_motion": "O 70%, P 29%; bends P₂O₇ groups"}, {"frequency_cm-1": 537, "symmetry": "Bg", "kinetic_energy_and_motion": "O 78%, P 21%; bends P₂O₇ groups"}, {"frequency_cm-1": 548, "symmetry": "Ag", "kinetic_energy_and_motion": "O 70%, P 29%; bends P₂O₇ groups"}, {"frequency_cm-1": 555, "symmetry": "Bg", "kinetic_energy_and_motion": "O 63%, P 36%; bends P₂O₇ groups"}, {"frequency_cm-1": 573, "symmetry": "Ag", "kinetic_energy_and_motion": "O 77%, P 23%; bends P₂O₇ groups"}, {"frequency_cm-1": 583, "symmetry": "Bg", "kinetic_energy_and_motion": "O 80%, P 19%; bends P₂O₇ groups"}, {"frequency_cm-1": 607, "symmetry": "Ag", "kinetic_energy_and_motion": "O 77%, P 22%; bends P₂O₇ groups"}, {"frequency_cm-1": 609, "symmetry": "Bg", "kinetic_energy_and_motion": "O 85%; bends P₂O₇ groups"}, {"frequency_cm-1": 721, "symmetry": "Ag", "kinetic_energy_and_motion": "P 53%, O 47%; stretches P–O symmetrically"}, {"frequency_cm-1": 734, "symmetry": "Bg", "kinetic_energy_and_motion": "P 51%, O 49%; stretches P–O symmetrically"}, {"frequency_cm-1": 923, "symmetry": "Bg", "kinetic_energy_and_motion": "O 81%, P 19%; stretches P–O"}, {"frequency_cm-1": 924, "symmetry": "Ag", "kinetic_energy_and_motion": "O 81%, P 19%; stretches P–O"}, {"frequency_cm-1": 1013, "symmetry": "Bg", "kinetic_energy_and_motion": "O 91%; stretches P–O"}, {"frequency_cm-1": 1018, "symmetry": "Ag", "kinetic_energy_and_motion": "O 94%; stretches P–O antisymmetrically"}, {"frequency_cm-1": 1033, "symmetry": "Bg", "kinetic_energy_and_motion": "O 84%, P 16%; stretches P–O"}, {"frequency_cm-1": 1041, "symmetry": "Ag", "kinetic_energy_and_motion": "O 82%, P 18%; stretches P–O symmetrically"}, {"frequency_cm-1": 1053, "symmetry": "Ag", "kinetic_energy_and_motion": "O 59%, P 41%; stretches P–O antisymmetrically"}, {"frequency_cm-1": 1062, "symmetry": "Bg", "kinetic_energy_and_motion": "O 60%, P 40%; stretches P–O antisymmetrically"}, {"frequency_cm-1": 1087, "symmetry": "Ag", "kinetic_energy_and_motion": "O 58%, P 42%; stretches P–O antisymmetrically"}, {"frequency_cm-1": 1122, "symmetry": "Ag", "kinetic_energy_and_motion": "O 60%, P 40%; stretches P–O antisymmetrically"}, {"frequency_cm-1": 1132, "symmetry": "Bg", "kinetic_energy_and_motion": "O 56%, P 44%; stretches P–O antisymmetrically"}, {"frequency_cm-1": 1135, "symmetry": "Ag", "kinetic_energy_and_motion": "O 56%, P 44%; stretches P–O antisymmetrically"}, {"frequency_cm-1": 1158, "symmetry": "Bg", "kinetic_energy_and_motion": "O 57%, P 43%; stretches P–O antisymmetrically"}, {"frequency_cm-1": 1212, "symmetry": "Bg", "kinetic_energy_and_motion": "O 57%, P 43%; stretches P–O antisymmetrically"}], "optical_modes_by_where_symmetry_allows_them": {"Raman": "30Ag + 30Bg", "infrared": "35Au + 34Bu"}}, "ground_state": {"method": "r²SCAN+U", "program": "dft", "energy_above_hull_meV_per_atom": 0, "magnetic_order": "antiferromagnetic"}, "notes_on_the_results": {"notes": ["The lines' areas aren't calculated. The DFT code gives a magnet's only in a GGA, and in PBEsol without a U this one has no gap, or almost none.", "A separate calculation of its harmonic spectrum, by frozen waves, found no imaginary mode at its own wavevectors."]}, "run_times": {"this_property": ["r²SCAN+U finite-difference Γ-point phonons with their ground state (44 atoms, 3×3×3 k-mesh, spin-polarised): 2.0 h on 16 vCPUs (Intel Xeon).", "PBEsol single point (44 atoms, 3×3×3 k-mesh, spin-polarised): 34 s on 16 vCPUs (Intel Xeon).", "Together these used 32 vCPU-hours."]}}